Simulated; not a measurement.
{"formula": "K3BN2", "space_group": "R-3c", "property": "band gap", "method": {"name": "HSE06, without phonons or spin–orbit coupling, but for the values that name the coupling", "program": "dft", "known_error": "In our tests on 150 semiconductors to which it gave 1 to 4 eV, HSE06 missed the measured gap by 0.3 eV on average, and was up to about 1 eV too narrow in ionic ones."}, "notes": ["Coordinates of k are in the reciprocal axes of the conventional cell."], "values": {"band_gap_eV": 2.91, "gap_type": "indirect", "valence_top_at": "zone-boundary point k = (0, 0.5, 1)", "conduction_bottom_at": "Γ", "least_direct_gap_eV": 2.97, "least_direct_gap_at": "Γ", "band_gap_with_spin_orbit_eV": 2.91}, "structure": {"cell": {"a": 7.702, "c": 13.379}, "sites": [["K", "18e", 0.2676, 0, 0.25], ["B", "6b", 0, 0, 0], ["N", "12c", 0, 0, 0.101]], "relaxed_in": "r²SCAN", "starting_structure": "a calculated one from the Alexandria database"}, "ground_state": {"method": "r²SCAN", "program": "dft", "energy_above_hull_meV_per_atom": 0, "band_gap_eV": 2.27, "magnetic_order": "none"}, "notes_on_the_results": {"notes": ["Spin–orbit coupling doesn't change the gap in r²SCAN on this structure, and so is taken not to change HSE06's."]}, "run_times": {"this_property": ["HSE06 single point with band energies (12 atoms, 50 k-points, bands at 2 k-points): 11 s on 16 vCPUs (AMD EPYC).", "r²SCAN+SOC single point with band energies (12 atoms, 50 k-points, with a search for the band edges over many further k-points): 19 s on 16 vCPUs (Intel Xeon).", "Together these used 8.0 vCPU-minutes.", "Of these, the runs added for a study of the band edges with spin–orbit coupling (methods run: r²SCAN+SOC) used 5.1 vCPU-minutes.", "A calculation may also rest on runs that weren't added for it."]}}